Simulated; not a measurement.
{"formula": "Sc4Sn2N", "space_group": "I4/mmm", "property": "magnetic ground state among collinear orders", "method": {"name": "r²SCAN", "program": "dft", "known_error": "On metals with no moment on V to Ni or in an f shell in our tests, it told rightly whether a magnet has a net moment or is an antiferromagnet in 4 of 7, gave moments to 7 of 18 that have no magnetic order, and made weak magnets' moments several times too large. Its competing phases and elements may have used any of our builds. Put on one zero, their energies agreed within 0.13 meV per atom in nine of ten, but about one magnetic run in fifty ended in another state."}, "notes": ["The moments are spins alone, and a site's is that within a sphere whose radius is about 0.4 of its atom's shortest bond.", "A label such as Sc1 counts that element's sites, in the structure's order.", "The values with spin–orbit coupling rest on a further run, with no atom moved and the spins started along c. All the others leave it out.", "The polarisation is averaged over about 0.1 eV."], "caution": "Some of these results are doubtful; see the notes after them.", "structure": {"cell": {"a": 4.373, "c": 14.956}, "sites": [["Sc", "4c", 0, 0.5, 0], ["Sc", "4e", 0, 0, 0.1541], ["Sn", "4e", 0, 0, 0.3551], ["N", "2a", 0, 0, 0]], "relaxed_in": "r²SCAN", "starting_structure": "a calculated one from the Alexandria database"}, "values": {"magnetic_order": "ferromagnetic", "kind_of_order_is_decided_in_this_method": false, "net_moment_μB_per_formula_unit": 0.62, "magnetisation_T": 0.05, "site_moments_μB": {"Sc1": 0.07, "Sc2": 0.09}, "spin_polarisation_at_fermi_level_percent": 40, "with_spin_orbit": {"net_spin_moment_μB_per_formula_unit": 0.53}, "without_it_on_the_same_k_points": {"net_spin_moment_μB_per_formula_unit": 0.53}, "list_of_orders": [{"order": "parallel spins", "energy_meV_per_magnetic_atom": 0}, {"order": "no moments", "energy_meV_per_magnetic_atom": 0.8}]}, "ground_state": {"method": "r²SCAN", "program": "dft", "energy_above_hull_meV_per_atom": 5}, "notes_on_the_results": {"notes": ["By their coarse meshes of k-points, the list's energies can be several meV off.", "The magnetic order is undecided, since the lowest states are too close to rank with confidence. One of them has no moments, and the values are for another. The pairs that N bridges at over 140° are Sc–N–Sc at 4.37 Å (180°) and 4.61 Å (180°). DFT often gives a metal weak moments that the real one lacks, so this one's may not be real.", "No state is clearly lower than this one, of those found from eight collinear starts. The list's distances and energies, per Sc, are from rougher runs with fewer k-points, on the structure relaxed from parallel spins. With the two compared states relaxed and with the full k-points, the best other state lies 0.2 meV per Sc higher. One rougher run, whose opposed spins are slight within the atomic spheres, ended 0.9 meV per Sc above parallel spins, and isn't counted among the other states."]}}